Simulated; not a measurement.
{"formula": "MoFe2Ni", "space_group": "I-4m2", "property": "magnetic ground state among collinear orders", "method": {"name": "r²SCAN", "program": "dft", "known_error": "On metals of V to Ni other than oxides and halides in our tests, it told rightly whether a magnet has a net moment or is an antiferromagnet in 82 of 96, made strong magnets' net moments 14% too large on average, and gave moments to 13 of 22 that have no magnetic order. Its competing phases and elements may have used any of our builds. Put on one zero, their energies agreed within 0.13 meV per atom in nine of ten, but about one magnetic run in fifty ended in another state."}, "notes": ["The moments are spins alone, and a site's is that within a sphere whose radius is about 0.4 of its atom's shortest bond.", "A label such as Fe1 counts that element's sites, in the structure's order.", "Moments that are too large can reverse the polarisation's sign, as they do in iron.", "r²SCAN puts the magnetic metals Cr, Fe and Co too low in energy beside many of their compounds, so one that has been made can seem unstable, most of all where that element is among its competing phases.", "In our tests r²SCAN made most magnetic metals' net moments too large, a few by over half. A weak moment can be several times too large, and even a large one may not be real."], "caution": "Some of these results are doubtful; see the notes after them.", "structure": {"cell": {"a": 3.611, "c": 7.47}, "sites": [["Mo", "2a", 0, 0, 0], ["Fe", "2b", 0, 0, 0.5], ["Fe", "2c", 0, 0.5, 0.25], ["Ni", "2d", 0, 0.5, 0.75]], "relaxed_in": "r²SCAN", "starting_structure": "a calculated one from the Alexandria database"}, "values": {"magnetic_order": "ferrimagnetic", "kind_of_order_is_decided_in_this_method": true, "net_moment_μB_per_formula_unit": 3.68, "magnetisation_T": 0.88, "site_moments_μB": {"Mo": -0.67, "Fe1": 2.5, "Fe2": 2.23}, "spin_polarisation_at_fermi_level_percent": -9, "list_of_orders": [{"order": "parallel spins on Fe1 and Fe2 with Mo opposed", "energy_meV_per_magnetic_atom": 0}, {"order": "spins opposed in 1/4 of the Fe1–Fe2 pairs at 2.60 Å, half of the Fe1–Fe1 pairs at 3.61 Å and 1/4 of the Fe1–Fe2 pairs at 5.89 Å", "energy_meV_per_magnetic_atom": 45}, {"order": "spins opposed in 1/4 of the Fe1–Fe2 pairs at 2.60 Å, half of the Fe1–Fe1 pairs at 3.61 Å and 3/4 of the Fe1–Fe2 pairs at 5.89 Å", "energy_meV_per_magnetic_atom": 48}, {"order": "spins opposed in all of the Fe1–Fe2 pairs at 2.60 Å, none of the Fe1–Fe1 pairs at 3.61 Å and all of the Fe1–Fe2 pairs at 5.89 Å", "energy_meV_per_magnetic_atom": 153}]}, "ground_state": {"method": "r²SCAN", "program": "dft", "energy_above_hull_meV_per_atom": 204}, "notes_on_the_results": {"notes": ["By their coarse meshes of k-points, the list's energies can be several meV off.", "The polarisation is averaged over about 0.1 eV, and is negative since it favours the minority spin.", "This is the lowest state found from 17 collinear starts. The list's distances and energies, per Fe, are from rougher runs with fewer k-points, on the structure relaxed from parallel spins. With the two compared states relaxed and with the full k-points, the best other state of short period whose large spins aren't parallel (spins opposed in 1/4 of the Fe1–Fe2 pairs at 2.60 Å, half of Fe1–Fe1 at 3.61 Å and 3/4 of Fe1–Fe2 at 5.89 Å) lies 34 meV per Fe higher. An order that turns over less often, as with two layers up and two down, or unevenly, as with one spin in four, lies closer to parallel spins, at +28 meV per Fe with the full k-points, but isn't counted as the best other state. The list leaves out further states, from +78 up.", "The best other state, which lay at +48 meV per Fe in the rougher runs, has relaxed into a structure that differs from the ground state's by a strain of up to 3.8%. A start with parallel spins that is relaxed from there reaches no clearly lower form."]}}